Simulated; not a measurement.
{"formula": "GdNi4B", "space_group": "P6/mmm", "property": "plasma frequency and Fermi velocity", "method": {"name": "r²SCAN", "program": "The DFT code and BoltzTraP2 26.3.1", "known_error": "In our tests on 28 metals, its plasma frequencies missed the measured ones by 13% in the median and were mostly too high, most of all in the magnets Fe and FeSn, at 1.7 and 2.6 times the measured."}, "notes": ["BoltzTraP2 interpolated the bands from 320 irreducible k-points. The sums over the Fermi surface are at 300 K, without spin–orbit coupling. The plasma frequency is Drude's, unscreened. All electrons are taken to have one mean free path λ, which isn't calculated. Correlations that make electrons heavier are left out.", "These are the figures of the magnetic order that is given, and can change much with that order.", "The remaining notes are on the crystal's structure and ground state.", "r²SCAN can choose the wrong magnetic order in a metal."], "values": {"plasma_frequency_eV": 3.51, "rms_fermi_velocity_1e5_m_per_s": 4.01, "resistivity_times_mean_free_path_1e-16_ohm_m2": 16.8, "lowest_plasma_frequency_eV": 2.68, "highest_plasma_frequency_eV": 4.75, "resistivity_times_mean_free_path_along_best_axis_1e-16_ohm_m2": 9.52, "resistivity_times_mean_free_path_along_worst_axis_1e-16_ohm_m2": 27.0, "spin_polarisation_of_current_percent": 1}, "structure": {"cell": {"a": 4.966, "c": 6.889}, "sites": [["Gd", "1a", 0, 0, 0], ["Gd", "1b", 0, 0, 0.5], ["Ni", "2c", "1/3", "2/3", 0], ["Ni", "6i", 0.5, 0, 0.2922], ["B", "2d", "1/3", "2/3", 0.5]], "relaxed_in": "r²SCAN", "starting_structure": "a calculated one from the Materials Project"}, "ground_state": {"method": "r²SCAN", "program": "dft", "energy_above_hull_meV_per_atom": 0, "magnetic_order": "ferromagnetic"}, "notes_on_the_results": {"notes": ["The plasma frequency is 2.68 eV in the ab plane and 4.75 along c, with a root mean square of 3.51.", "The resistivity times λ is 27.0 × 10⁻¹⁶ Ω m² in the ab plane and 9.52 along c, with a harmonic mean of 16.8.", "The mean plasma frequency is 2.49 eV for the majority spin and 2.47 eV for the minority spin, which add in squares. In these sums the two spins have 0.19 and 0.17 states per eV and atom, with root-mean-square velocities of 3.91 and 4.12 × 10⁵ m/s. With one relaxation time, the current's spin polarisation is 1%, in favour of the majority spin."]}, "run_times": {"this_property": ["r²SCAN single point with band energies, 5 runs (12 atoms, 800 k-points, spin-polarised): from 20 s (bands at 56 k-points) to 48 s (bands at 320 k-points) on 16 vCPUs (AMD EPYC), summing to 2.8 min.", "BoltzTraP2, band interpolation and Boltzmann transport, 3 runs (12 atoms): from 6 s (17 bands, 56 irreducible k-points) to 6 s (17 bands, 320 irreducible k-points) on 4 vCPUs, summing to 18 s.", "Together these used 45 vCPU-minutes."]}}